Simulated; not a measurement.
{"formula": "YSeF", "space_group": "P2_1/m", "property": "point defect", "of": {"defect": "Mg on Y's site", "site": ["Y", "2e", 0.5443, 0.25, 0.3726]}, "method": {"name": "r²SCAN supercell at one k-point, searched from several starting structures in PBEsol, corrected for its size, and set against HSE06's band edges", "program": "VASP 6.6.1, with our DFT code for the band edges and the permittivity, and pydefect 0.10.1 for the correction", "known_error": "Twenty-four acceptors' levels were 0.26 eV from measured ones on average, and mostly too deep, and localised holes were up to 0.8 eV too deep; formation energies were 0.5 eV off for Schottky and Frenkel pairs, nearly all in halides, and a like calculation of neutral oxygen vacancies was 0.8 eV off."}, "notes": ["The remaining notes are on the crystal's structure and ground state.", "The gap in r²SCAN is typically 20 to 30% too narrow, by our tests."], "caution": "Some of these results are doubtful; see the notes after them.", "values": {"host_band_gap_eV": 3.05, "stable_charges": [0, -1], "further_charges_may_be_stable": true, "transition_levels": [{"charges": "0/-1", "above_valence_band_eV": 0.39, "below_conduction_band_eV": 2.67, "kind": "hole localised at the defect"}], "formation_energy_with_fermi_level_at_valence_band_top_eV": {"0": 1.47, "-1": 1.85}, "formation_energy_with_fermi_level_in_mid_gap_eV": 0.32, "growth_for_these_energies": {"favours_the_defect": "most", "chemical_potentials_from_elements_at_0_K_eV": {"Mg": -3.21, "Y": -5.5}, "in_equilibrium_with": ["the phases into which the crystal would decompose, in its place", "elemental Se", "solid YF₃ from the Materials Project", "solid Y₂Se₃ from the Materials Project", "solid MgF₂ from the Materials Project"]}, "unpaired_electrons": {"0": 1, "-1": 0}, "capture_of_a_carrier": {"charge_before": 0, "captures": "electron", "zero_phonon_line_eV": 2.67, "relaxation_energy_eV": 0.59, "mean_phonon_energy_meV": 22, "huang_rhys_factor": 26.2, "classical_barrier_to_nonradiative_capture_eV": 1.84, "emission_peak_if_radiative_eV": 2.08, "emission_width_at_300_K_eV": 0.42}}, "structure": {"cell": {"a": 9.982, "b": 4.086, "c": 13.033, "beta": 104.73}, "sites": [["Y", "2e", 0.0389, 0.25, 0.3799], ["Y", "2e", 0.377, 0.25, 0.8864], ["Y", "2e", 0.5443, 0.25, 0.3726], ["Y", "2e", 0.8831, 0.25, 0.8609], ["Se", "2e", 0.1602, 0.25, 0.9885], ["Se", "2e", 0.3289, 0.25, 0.4819], ["Se", "2e", 0.5868, 0.25, 0.7708], ["Se", "2e", 0.7579, 0.25, 0.2642], ["F", "2e", 0.0859, 0.25, 0.2062], ["F", "2e", 0.5503, 0.25, 0.0444], ["F", "2e", 0.9128, 0.25, 0.6935], ["F", "2e", 1.0189, 0.25, 0.5501]], "relaxed_in": "r²SCAN", "starting_structure": "a calculated one from the Materials Project"}, "ground_state": {"method": "r²SCAN", "program": "our DFT code", "energy_above_hull_meV_per_atom": 12, "magnetic_order": "none"}, "notes_on_the_results": {"notes": ["Charges from +1 to −1 were calculated, in a supercell of 72 atoms whose images lie 10.0 Å apart. There, at one mean-value k-point, away from Γ, VASP relaxed ten defect structures with PBEsol, and then, with r²SCAN, the best at each charge that the defect held. A relaxation stops, often at its first step in the second functional, once it is predicted to gain under 4 meV more in the first or 8 meV in the second, and that gain is counted. One that runs out of steps may have up to 50 meV left. The size correction (after Kumagai and Oba) uses a static permittivity of 12.8 to 13.7 by axis. Of three sites it is on the one that is lowest at a charge of −1, by 0.27 and 0.38 eV in PBEsol. Its other charges were started only there, and on another site its levels may differ. Of the four sites that Y has, only three were calculated.", "Aligned by the mean electrostatic potential, HSE06's valence-band top lies 0.29 eV below r²SCAN's, and its conduction-band bottom 0.19 eV above r²SCAN's, whose gap is 2.58 eV with the supercell's settings. Unless it is said below, a deep level stays put while those edges move, so its depth changes by that edge's shift.", "At the level (0/−1) the hole is localised on a single Se (one with 1 Mg and 3 Y neighbours). Its energy is taken from the orbital that it empties, in the distorted cell with that orbital filled, since r²SCAN would spread it out, and moves with the valence-band top from r²SCAN to HSE06. It isn't known whether the defect can turn positive, since no starting structure put a second hole into the first one's distortion.", "At a charge of −1, it has 6 Se at 2.75 to 2.81 Å, where Y had 6 Se at 2.85 Å. At a charge of 0 the defect has the localised hole. 55% of its orbital is on one Se, with 7% on another Se nearby. The first Se's bond to Mg, of 2.76 Å, lengthens by 0.57 Å, and its 3 bonds to Y, of 2.83 to 2.87 Å, lengthen by between 0.03 and 0.08 Å. The Se moves 0.33 Å relative to those neighbours.", "These energies put the crystal 12 meV per atom above its competing phases of other formulas, which is within the functional's error, so it is taken as level with them, which narrows the chemical potentials' range or fixes them.", "At a charge of 0 the defect can capture an electron from the conduction-band bottom, which frees 2.67 eV. The atoms then move, by 4.1 amu^½ Å in mass-weighted distance, and give 0.59 eV to phonons, so the emission peaks at 2.08 eV. Of that relaxation, 0.18 eV is the correction for the cell's size, mostly for the ions' polarisation beyond it. The motion and its forces are only those within the cell. By the forces that set off that motion, the phonons' mean energy is 22 meV, and so the Huang–Rhys factor is 26. That makes the band 0.27 eV wide at half its height in the cold, and 0.42 eV at 300 K. The two states' parabolas cross 1.8 eV up, which is the classical barrier to capture without light. Any error in HSE06's gap passes into these energies. Stiff modes rule the phonons' mean energy, so the Huang–Rhys factor is a lower bound. In our tests in GaN, this method's emission peaks were 0.15 to 0.9 eV too low.", "F₂ is taken as no richer than at 1000 K and 1 bar, and all else is at 0 K. With the Fermi level less than 1.20 eV below the conduction-band bottom its energy is below zero, so it would form until it had pushed the Fermi level back.", "Only the nearest neighbours are listed, so longer bonds may be left out. HSE06 often makes so wide a gap too narrow, by a few tenths of an eV or, in the widest, by over 2 eV, so levels may lie further from one edge or both than is given, and one just inside the true gap may be missed. The edges' error also passes into the formation energies of charged states, and of those with a shallow or localised carrier."]}, "run_times": {"this_property": ["Our DFT code, r²SCAN single point (24 atoms, 18 k-points): 19 s on 4 vCPUs (AMD EPYC).", "Our DFT code, HSE06 single point with band energies (24 atoms, 18 k-points, bands at 2 k-points): 4.5 min on 16 vCPUs (AMD EPYC).", "Our DFT code, r²SCAN single point with band energies (24 atoms, 36 k-points, bands at 4 k-points): 11 s on 16 vCPUs (AMD EPYC).", "Our DFT code, r²SCAN DFPT Γ-point phonons, permittivity and Born charges with their ground state (24 atoms, 36 k-points, further k-points of its own for the field's response): 3.0 min on 16 vCPUs (AMD EPYC).", "pydefect, finite-size charge corrections, 15 runs: 2 to 4 s each on 4 vCPUs, summing to 35 s.", "Its runs, timed or not, include those on the perfect crystal, and any on an element, but not those behind its hull of competing phases."]}}